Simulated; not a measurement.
{"formula": "MgTiF6", "space_group": "R-3", "property": "relaxed structure and formation energy", "method": {"name": "r²SCAN", "program": "dft", "known_error": "On oxides and halides in our tests, it missed measured formation enthalpies by 0.07 eV per atom and volumes by 1% on average. Its competing phases and elements may have used any of our builds. Put on one zero, their energies agreed within 0.13 meV per atom in nine of ten, but about one magnetic run in fifty ended in another state."}, "notes": ["A learned potential took the relaxation's first steps, and DFT finished it. No distortion of lower symmetry was looked for, except any that an order of spins or orbitals brings, so the crystal may be unstable against one.", "The hull is built from a list of measured and predicted phases of these elements, in the same method. Most of those were relaxed by a learned potential and then loosely by DFT, which in a few left the potential's cell as it was.", "In our tests the cohesive energies of 22 transition metals missed by 0.4 eV per atom on average, and a compound carries its elements' errors in proportion.", "The formation energy is relative to hcp Mg, ω-Ti (lower in r²SCAN than its usual form) and F₂ molecules.", "The relaxed crystal is itself among the listed phases, one from the Materials Project.", "The gap of a halide in r²SCAN is typically 25 to 35% too narrow, by our tests."], "values": {"formation_energy_eV_per_atom": -3.765, "energy_above_hull_meV_per_atom": 0, "cohesive_energy_eV_per_atom": 5.22, "band_gap_eV": 5.35, "gap_is_direct": true, "least_direct_gap_eV": 5.35, "density_g_per_cm3": 2.92, "volume_Å3_per_atom": 13.23, "magnetic_order": "none", "dimensions_of_bonding": 3, "is_polar": false, "nearest_neighbours_Å": {"Ti–F": 1.87, "Mg–F": 1.98}, "neighbours": {"Mg": "6 F at 1.98 Å [MgF₆ octahedron]", "Ti": "6 F at 1.87 Å [TiF₆ octahedron]", "F": "1 Ti at 1.87 Å and 1 Mg at 1.98 Å"}, "shortest_distances_of_other_pairs_Å": {"Mg–Ti": 3.76}, "lowest_mixture_of_other_formulas": [{"formula": "TiF4", "space_group": "Pnma", "share_of_atoms": 0.625, "formation_energy_eV_per_atom": -3.623, "structure_is_from": "the Materials Project"}, {"formula": "MgF2", "space_group": "P4_2/mnm", "share_of_atoms": 0.375, "formation_energy_eV_per_atom": -3.835, "structure_is_from": "the Materials Project"}], "energy_above_that_mixture_meV_per_atom": -63}, "structure": {"cell": {"a": 5.241, "c": 13.344}, "sites": [["Mg", "3a", 0, 0, 0], ["Ti", "3b", 0, 0, 0.5], ["F", "18f", 0.0101, 0.425, 0.2475]], "relaxed_in": "r²SCAN", "before_relaxation": {"source": "a calculated one from the Materials Project", "space_group": "R-3", "cell": {"a": 5.217, "c": 13.334}, "sites": [["Mg", "3a", 0, 0, 0], ["Ti", "3b", 0, 0, 0.5], ["F", "18f", 0.0099, 0.4195, 0.2479]]}}, "notes_on_the_results": {"notes": ["Through its 6 F, Mg shares corners with 6 Ti. Through its 6 F, Ti shares corners with 6 Mg.", "Another structure of this formula, one built by analogy with a form of CaTiF₆, in space group Fm-3m, lies 3 meV per atom above the crystal, which counts as a tie, and its volume is about 7% larger.", "No moments survive from a start with parallel spins.", "The band gap is direct, at Γ. The conduction bands are as low at the zone-boundary point k = (0, 0.5, 1), to within 0.01 eV. Here k is in the reciprocal axes of the conventional cell."]}, "run_times": {"relaxation_and_ground_state": ["The learned potential PET-MAD, first guess at the structure, which DFT may not use (8 atoms): 19 s on 4 vCPUs (Intel Xeon).", "r²SCAN single point, 2 runs (8 atoms): 6 s (98 k-points, spin-polarised) and 9 s (7×7×7 k-mesh) on 4 vCPUs (AMD EPYC).", "r²SCAN relaxation (8 atoms, 98 k-points, 6 steps): 9 s on 4 vCPUs (AMD EPYC).", "r²SCAN single point with band energies, 2 runs (8 atoms, 98 k-points): 8 s (bands at 10 k-points) and 9 s (bands at 91 k-points) on 4 vCPUs (AMD EPYC).", "Together these used 4.0 vCPU-minutes."]}}